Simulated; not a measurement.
{"formula": "La5Rh2Pd2", "space_group": "Cmce", "property": "plasma frequency and Fermi velocity", "method": {"name": "r²SCAN", "program": "The DFT code and BoltzTraP2 26.3.1", "known_error": "In our tests on 28 metals, its plasma frequencies missed the measured ones by 13% in the median and were mostly too high, most of all in the magnets Fe and FeSn, at 1.7 and 2.6 times the measured."}, "notes": ["BoltzTraP2 interpolated the bands from 1385 irreducible k-points. The sums over the Fermi surface are at 300 K, without spin–orbit coupling. The plasma frequency is Drude's, unscreened. All electrons are taken to have one mean free path λ, which isn't calculated. Correlations that make electrons heavier are left out."], "structure": {"cell": {"a": 15.138, "b": 7.909, "c": 7.812}, "sites": [["La", "4a", 0, 0, 0], ["La", "16g", 0.1334, 0.1739, 0.3328], ["Rh", "8f", 0, 0.1343, 0.6326], ["Pd", "8d", 0.2081, 0, 0]], "relaxed_in": "r²SCAN", "starting_structure": "a calculated one from the Alexandria database"}, "values": {"plasma_frequency_eV": 2.29, "rms_fermi_velocity_1e5_m_per_s": 3.21, "resistivity_times_mean_free_path_1e-16_ohm_m2": 31.9, "lowest_plasma_frequency_eV": 1.77, "highest_plasma_frequency_eV": 2.65, "resistivity_times_mean_free_path_along_best_axis_1e-16_ohm_m2": 25.2, "resistivity_times_mean_free_path_along_worst_axis_1e-16_ohm_m2": 50.5}, "ground_state": {"method": "r²SCAN", "program": "dft", "energy_above_hull_meV_per_atom": 39, "magnetic_order": "none"}, "notes_on_the_results": {"notes": ["The plasma frequency is 2.65 eV along c, 2.37 along b and 1.77 along a, with a root mean square of 2.29. On their own k-mesh, these sums have 0.51 states per eV and atom at the Fermi level.", "The resistivity times λ is 25.2 × 10⁻¹⁶ Ω m² along c, 29.0 along b and 50.5 along a, with a harmonic mean of 31.9."]}, "run_times": {"this_property": ["r²SCAN single point with band energies, 10 runs (18 atoms, 90 k-points): from 23 s (bands at 36 k-points) to 5.6 min (bands at 320 k-points) on 16 vCPUs (Intel Xeon), summing to 19 min.", "BoltzTraP2, band interpolation and Boltzmann transport, 5 runs (18 atoms): from 2 s (10 bands, 36 irreducible k-points) to 10 s (11 bands, 1,385 irreducible k-points) on 4 vCPUs (Intel Xeon), summing to 24 s.", "Together these used 5.2 vCPU-hours."]}}